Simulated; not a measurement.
{"film": "amorphous In–Ga oxide (In:Ga = 1:1)", "defect": "an oxygen vacancy", "method": "Plane-wave PAW DFT in VASP 6.6.1, with the potentials In_d, Ga_d_GW, Zn, O and H, at 450 eV, in a periodic amorphous cell of about 72 metal atoms, made self-consistent at the one k-point (¼, ¼, ¼). Each run begins with a rough one in PBEsol, which in a charged cell gives a BRMIX warning, as it starts from neutral atoms. Every run is a single point at a structure that r²SCAN relaxed in our DFT code, in a cell that a learned potential had quenched. A defect's structure is a minimum from a search about one site. It needn't be the lowest there, nor its charge the stable one. The cell has one defect for about 100 O, and a uniform background cancels any charge. Its O are matched to the perfect film's by the least movement, which also names any vacant site, and a distance from the defect is from the nearest of that site and its H. r²SCAN and LAK are meta-GGAs, and HSE06 is a screened hybrid. A hyperfine coupling, as ESR or ENDOR sees it, is between the cell's one unpaired electron and a nucleus, with the atoms at rest, scalar relativity and no spin–orbit coupling. It has an isotropic (Fermi contact) part and a dipolar one, and its principal values include both. The core's polarisation is included for O, and left out for the metals. The nuclear g-factors are 5.586 for ¹H, −0.758 for ¹⁷O, 1.231 for ¹¹⁵In, 1.344 for ⁶⁹Ga and 0.350 for ⁶⁷Zn, from PySCF's table. An atom's spin is that within its own sphere, so the atoms' spins add up to less than one, and H's small sphere holds only about 37% of a neutral H atom's. The spread is the share of the atoms over which the spin lies, by the participation ratio of their spins' sizes. The pattern's standard deviation is that in field of all the ESR lines together, resolved splittings included, from the couplings of all the cell's In, Ga and H, taken as those isotopes, over all directions, at a g of 2 and in a much greater field. It isn't one line's width, and where one nucleus gives most of it, ESR may see separate lines. In, Ga and Zn count as bonded to O within 2.65, 2.35 and 2.5 Å, and to H within 2.45, 2.2 and 2.25, and H to O within 1.3.", "film's_making": "The film is modelled by 8 cubic, periodic and stoichiometric cells of 180 atoms, with no surface and no hydrogen of their own. A learned potential cooled each from a melt, at 10 K/ps from 1,900 to 700 K, at no pressure. r²SCAN relaxed the cells to zero pressure, though a cube keeps a shear stress of about 1 GPa, and aged them: it put a vacancy (neutral, and +2) or a proton at each O, or a hydride beside each metal atom, relaxed, undid that and relaxed again, and kept any form that was over 0.04 eV lower with no O–O or metal–metal bond. A wider search can still find lower ones. A sputtered or ALD film isn't made so, and its structure may differ.", "known_errors": "Such a form is almost never the stable one, and many sites have none. Of about 2,100, 99% lay over the mean of the two neighbouring charges in HSE06, and a neutral H atom by 1.7 to 3.2 eV. In eight small radicals in r²SCAN, each element's largest principal values were on average within 3% of those of PySCF with all electrons. In another, whose spin lies in a p orbital of O, r²SCAN's isotropic part there was 50% too large, and HSE06's 4%. At a Zn with spin in its d shell, the core's term that is left out can exceed the isotropic coupling. In six defects' cells in r²SCAN, four k-points moved the largest isotropic coupling by at most 3%, though in three the gap closed, so a larger cell, which wasn't tried, might not hold the electron so. LAK's and HSE06's values are at r²SCAN's structure, and would differ at their own. No second code has repeated a film.", "lab_check": "Against the largest principal values at ten nuclei, of interstitial Zn in ZnSe, H in CaF₂, muonium in MgO and the radicals ZnH, GaO and InO, HSE06's median miss was 5%, with eight within 30%, which passes our bars of 15% and three quarters. r²SCAN's was 5%, and LAK's 6%. But the only Ga and In among them, in GaO and InO, were 46 and 68% too small in HSE06, 30 and 44% in r²SCAN, and 10 and 12% in LAK. We found no measured coupling of a vacancy, or in a film.", "series": "Hyperfine couplings: oxygen vacancies in amorphous In–Ga oxide (In:Ga = 1:1)", "cell": {"name": "cell 7, site 116, from a later search", "atoms_with_no_defect": "In36 Ga36 O108", "side_Å": 13.26, "film's_density_g/cm³": 6.02}, "charge": "+1", "metals_about_the_vacant_site_in_the_perfect_film": "Ga3", "atoms_within_4_Å_of_the_defect_or_described_below,_by_their_numbers_in_this_cell,_xyz_in_Å": "the vacant site: 0.00 0.00 0.00; Ga 68: -0.97 1.37 -0.89; Ga 60: 0.30 -0.20 2.16; O 151: 2.04 -0.19 0.81; Ga 41: 1.84 -0.42 -1.17; O 141: 0.52 -1.77 -1.34; O 149: -2.14 1.81 0.57; O 161: -1.51 -0.53 2.40; O 106: -1.94 0.41 -2.11; O 167: 1.16 0.37 -2.76; O 90: -0.08 2.90 -1.39; Ga 39: -2.87 0.44 1.54; O 133: 0.48 1.46 2.93; In 15: -2.26 -1.69 -1.80; O 95: 1.94 2.63 0.81; O 124: 0.94 -1.81 2.68; O 136: -3.20 -1.05 0.42; In 26: 0.15 -3.59 -0.33; Ga 55: 2.56 -1.96 1.74; Ga 63: 3.17 1.36 1.29; Ga 50: 0.65 3.16 2.09; In 4: 0.53 -1.43 -3.62; In 1: -2.68 3.80 1.14; In 27: -3.05 1.65 -3.54", "about_this_form": ["In r²SCAN this form's highest filled level lies over the conduction edge or within 0.6 eV of it, so in a larger cell the band may take its electrons."], "electrons": "one more than O²⁻, OH⁻, H⁻ and H₂ need", "spin's_spread": {"r²SCAN": 0.05, "LAK": 0.045, "HSE06": 0.039}, "atom_with_the_most_spin_in_its_sphere": {"r²SCAN": "Ga 68", "LAK": "Ga 68", "HSE06": "Ga 68"}, "nuclei,_which_are_any_H_and_the_atoms_with_the_most_spin_or_contact_density": [{"nucleus": "⁶⁹Ga of atom 68", "neighbours": "O at 1.83, 1.84 and 1.92 Å; nearest metal Ga at 3.22 Å", "from_the_defect_Å": 1.9, "in_the_perfect_film": "O at 1.83, 1.83, 1.85 and 1.92 Å; nearest metal Ga at 3.18 Å", "moved_from_there_Å": 0.12, "spin_in_s,_p_and_d": {"r²SCAN": "0.095 0.083 0.008", "LAK": "0.098 0.083 0.007", "HSE06": "0.099 0.086 0.010"}, "isotropic_coupling_MHz": {"r²SCAN": 1859, "LAK": 1939, "HSE06": 1917}, "principal_values_MHz": {"r²SCAN": [1803, 1806, 1968], "LAK": [1878, 1880, 2060], "HSE06": [1859, 1861, 2032]}}, {"nucleus": "¹⁷O of atom 106", "neighbours_(and_how_many_O_each_metal_has)": "Ga at 1.83 Å (3 O), In at 2.15 Å (5 O), In at 2.20 Å (6 O)", "from_the_defect_Å": 2.89, "in_the_perfect_film": "Ga at 1.83 Å (4 O), In at 2.13 Å (5 O), In at 2.16 Å (6 O)", "moved_from_there_Å": 0.08, "spin_in_s,_p_and_d": {"r²SCAN": "0.006 0.037 0.000", "LAK": "0.006 0.041 0.000", "HSE06": "0.006 0.037 0.000"}, "isotropic_coupling_MHz": {"r²SCAN": -52.9, "LAK": -53.4, "HSE06": -55.8}, "principal_values_MHz": {"r²SCAN": [-45.0, -45.5, -68.3], "LAK": [-45.4, -45.9, -69.0], "HSE06": [-47.6, -48.2, -71.6]}}, {"nucleus": "¹⁷O of atom 149", "neighbours_(and_how_many_O_each_metal_has)": "Ga at 1.83 Å (4 O), Ga at 1.92 Å (3 O), In at 2.14 Å (4 O)", "from_the_defect_Å": 2.86, "in_the_perfect_film": "Ga at 1.82 Å (4 O), Ga at 1.92 Å (4 O), In at 2.11 Å (4 O)", "moved_from_there_Å": 0.08, "spin_in_s,_p_and_d": {"r²SCAN": "0.009 0.033 0.000", "LAK": "0.009 0.038 0.000", "HSE06": "0.010 0.032 0.000"}, "isotropic_coupling_MHz": {"r²SCAN": -83, "LAK": -83, "HSE06": -87}, "principal_values_MHz": {"r²SCAN": [-76, -76, -97], "LAK": [-76, -76, -98], "HSE06": [-80, -80, -101]}}, {"nucleus": "⁶⁹Ga of atom 60", "neighbours": "O at 1.82, 1.84, 1.86 and 2.20 Å; nearest metal Ga at 2.89 Å", "from_the_defect_Å": 2.19, "in_the_perfect_film": "O at 1.85, 1.88, 1.89 and 1.89 Å; nearest metal Ga at 2.96 Å", "moved_from_there_Å": 0.32, "spin_in_s,_p_and_d": {"r²SCAN": "0.010 0.011 0.003", "LAK": "0.009 0.009 0.003", "HSE06": "0.010 0.012 0.004"}, "isotropic_coupling_MHz": {"r²SCAN": 205, "LAK": 190, "HSE06": 198}, "principal_values_MHz": {"r²SCAN": [196, 196, 222], "LAK": [180, 181, 209], "HSE06": [189, 189, 218]}}, {"nucleus": "¹¹⁵In of atom 1", "neighbours": "O at 2.04, 2.05, 2.11 and 2.14 Å; nearest metal Ga at 3.37 Å", "from_the_defect_Å": 4.79, "in_the_perfect_film": "O at 2.04, 2.05, 2.11 and 2.11 Å; nearest metal Ga at 3.36 Å", "moved_from_there_Å": 0.06, "spin_in_s,_p_and_d": {"r²SCAN": "0.006 0.002 0.002", "LAK": "0.005 0.002 0.001", "HSE06": "0.006 0.002 0.001"}, "isotropic_coupling_MHz": {"r²SCAN": 195, "LAK": 159, "HSE06": 164}, "principal_values_MHz": {"r²SCAN": [192, 193, 201], "LAK": [155, 156, 165], "HSE06": [160, 161, 170]}}, {"nucleus": "¹¹⁵In of atom 27", "neighbours": "O at 2.08, 2.10, 2.20, 2.21, 2.24 and 2.35 Å; nearest metal In at 3.15 Å", "from_the_defect_Å": 4.95, "in_the_perfect_film": "O at 2.09, 2.10, 2.16, 2.18, 2.23 and 2.35 Å; nearest metal In at 3.15 Å", "moved_from_there_Å": 0.04, "spin_in_s,_p_and_d": {"r²SCAN": "0.005 0.002 0.001", "LAK": "0.004 0.003 0.001", "HSE06": "0.005 0.003 0.001"}, "isotropic_coupling_MHz": {"r²SCAN": 144, "LAK": 121, "HSE06": 131}, "principal_values_MHz": {"r²SCAN": [140, 141, 150], "LAK": [117, 118, 128], "HSE06": [127, 128, 138]}}], "ESR_pattern's_standard_deviation_mT": {"whole": {"r²SCAN": 81.2, "LAK": 81.9, "HSE06": 81.5}, "without_the_nucleus_that_adds_most": {"r²SCAN": 32.8, "LAK": 26.3, "HSE06": 27.6}}, "run_times": ["r²SCAN single point with spin, and hyperfine couplings, in VASP (179 atoms): 2,192 s on 16 vCPUs (AMD EPYC).", "LAK single point with spin, and hyperfine couplings, in VASP (179 atoms): 3,346 s on 16 vCPUs (AMD EPYC).", "HSE06 single point with spin, and hyperfine couplings, in VASP (179 atoms): 4,087 s on 32 vCPUs (AMD EPYC)."]}